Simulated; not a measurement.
{"formula": "Ti5Ir6Cu", "space_group": "Immm", "property": "Bader charges", "method": {"name": "r²SCAN, with Bader's analysis of the density", "program": "our DFT code", "known_error": "In our tests on over 100 crystals, our DFT code's and VASP's mean charges of an element differed by 0.01 e in the median, and by about 0.3 e at most, in perchlorates, where our DFT code's match a calculation with all the electrons."}, "notes": ["Sites are numbered by element in the order of the structure's list, and are given only where an element's atoms differ by 0.05 e or more.", "A Bader charge is not an oxidation state: in a salt it's usually smaller, and in an alloy it also counts how the atoms share the space.", "Our own script averages the atoms' charges, and gives any maximum of the density on a bond between two like atoms of a non-metal or metalloid to those atoms.", "Electrons between the atoms, as in an electride, count as an atom's unless the density has a maximum there.", "The values leave out spin–orbit coupling."], "values": {"mean_charges_e": {"Ti": 1.59, "Ir": -1.34, "Cu": 0.09}, "charges_of_unlike_sites_e": {"Ir1": -1.3, "Ir2": -1.36}, "mean_basin_volumes_Å3": {"Ti": 8.7, "Ir": 20.0, "Cu": 11.5}}, "structure": {"cell": {"a": 4.135, "b": 6.846, "c": 12.363}, "sites": [["Ti", "2a", 0, 0, 0], ["Ti", "4i", 0, 0, 0.3521], ["Ti", "4j", 0.5, 0, 0.1769], ["Ir", "4h", 0, 0.2701, 0.5], ["Ir", "8l", 0, 0.2391, 0.1685], ["Cu", "2d", 0.5, 0, 0.5]], "relaxed_in": "r²SCAN", "starting_structure": "a calculated one from the Alexandria database"}, "ground_state": {"method": "r²SCAN", "program": "our DFT code", "energy_above_hull_meV_per_atom": 19, "magnetic_order": "none"}, "run_times": {"this_property": ["Our DFT code, r²SCAN single point with Bader charges (12 atoms, 480 k-points): 94 s on 4 vCPUs (Intel Xeon)."]}}